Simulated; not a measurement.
{"formula": "Ni6AlSi", "space_group": "P4/mmm", "property": "relaxed structure and formation energy", "method": {"name": "r²SCAN", "program": "dft", "known_error": "On alloys and other crystals with few anions or none in our tests, it missed measured formation enthalpies by 0.05 eV per atom and volumes by 1.5% on average. Its competing phases and elements may have used any of our builds. Put on one zero, their energies agreed within 0.13 meV per atom in nine of ten, but about one magnetic run in fifty ended in another state."}, "notes": ["The hull is built from a list of measured and predicted phases of these elements, in the same method. Most of those were relaxed by a learned potential and then loosely by DFT, which in a few left the potential's cell as it was.", "In our tests the cohesive energies of 22 transition metals missed by 0.4 eV per atom on average, and a compound carries its elements' errors in proportion.", "The states at the Fermi level are averaged over about 0.1 eV.", "A label such as Ni1 counts that element's sites, in the structure's order.", "The formation energy is relative to ferromagnetic fcc Ni, fcc Al and diamond Si."], "caution": "Some of these results are doubtful; see the notes after them.", "structure": {"cell": {"a": 3.612, "c": 6.577}, "sites": [["Ni", "1a", 0, 0, 0], ["Ni", "1d", 0.5, 0.5, 0.5], ["Ni", "4i", 0, 0.5, 0.2408], ["Al", "1b", 0, 0, 0.5], ["Si", "1c", 0.5, 0.5, 0]], "relaxed_in": "r²SCAN", "before_relaxation": {"source": "a calculated one from the Open Quantum Materials Database", "space_group": "P4/mmm", "cell": {"a": 3.967, "c": 5.613}, "sites": [["Ni", "1a", 0, 0, 0], ["Ni", "1d", 0.5, 0.5, 0.5], ["Ni", "4i", 0, 0.5, 0.2409], ["Al", "1b", 0, 0, 0.5], ["Si", "1c", 0.5, 0.5, 0]]}}, "values": {"formation_energy_eV_per_atom": -0.389, "energy_above_hull_meV_per_atom": 42, "cohesive_energy_eV_per_atom": 4.91, "band_gap_eV": 0.0, "states_at_fermi_level_per_eV_per_atom": 0.63, "unenhanced_sommerfeld_coefficient_mJ_per_K2_per_mol_of_atoms": 1.48, "density_g_per_cm3": 7.88, "volume_Å3_per_atom": 10.72, "magnetic_order": "none", "dimensions_of_bonding": 3, "is_polar": false, "nearest_neighbours_Å": {"Ni–Ni": 2.4, "Ni–Si": 2.4, "Ni–Al": 2.48}, "neighbours": {"Ni1": "8 Ni at 2.40 Å and 4 Si at 2.55 Å [cuboctahedron]", "Ni2": "8 Ni at 2.48 Å and 4 Al at 2.55 Å [cuboctahedron]", "Ni3": "8 Ni (2 at 2.40, 2 at 2.48 and 4 at 2.55 Å), 2 Si at 2.40 Å and 2 Al at 2.48 Å [cuboctahedron]", "Al": "12 Ni (8 at 2.48 and 4 at 2.55 Å) [cuboctahedron]", "Si": "12 Ni (8 at 2.40 and 4 at 2.55 Å) [cuboctahedron]"}, "shortest_distances_of_other_pairs_Å": {"Al–Al": 3.61, "Si–Si": 3.61}, "lowest_mixture_of_other_formulas": [{"formula": "Ni12AlSi3", "space_group": "P4/mmm", "share_of_atoms": 0.667, "formation_energy_eV_per_atom": -0.434, "structure_is_from": "Alexandria"}, {"formula": "Ni3Al", "space_group": "Pm-3m", "share_of_atoms": 0.333, "formation_energy_eV_per_atom": -0.424, "structure_is_from": "the Materials Project"}], "energy_above_that_mixture_meV_per_atom": 42}, "notes_on_the_results": {"notes": ["DFT reaches this structure both by itself and after a learned potential has taken the relaxation's first steps. No distortion of lower symmetry was looked for, except any that an order of spins or orbitals brings, so the crystal may be unstable against one.", "The crystal's relaxation moved far from the starting structure.", "Another structure of this formula, one from the Materials Project in space group P4/mmm too but with its atoms arranged differently, lies 42 meV per atom below the crystal. That structure has a formation energy of −0.431 eV per atom and 10.7 Å³ per atom, and is listed with 8 atoms in its primitive cell. On its own mesh of k-points, that structure's gap is zero in r²SCAN.", "No lower state came from starting with parallel or opposed spins. The first, coarse run had moments, which died in the relaxation."]}, "run_times": {"relaxation_and_ground_state": ["The learned potential PET-OMat, first guess at the structure, which DFT may not use (8 atoms): 9 s on 4 vCPUs (AMD EPYC).", "r²SCAN single point, 11 runs: from 7 s (8 atoms, 486 k-points, light settings) to 48 s (16 atoms, 256 k-points, spin-polarised, light settings) on 4 vCPUs (AMD EPYC), summing to 3.2 min.", "r²SCAN single point, 2 runs (16 atoms, 256 k-points, spin-polarised, light settings): 14 to 24 s each on 16 vCPUs (AMD EPYC).", "r²SCAN relaxation, 4 runs (8 atoms, spin-polarised): from 9 s (400 k-points, 5 steps) to 17 s (490 k-points, 9 steps) on 16 vCPUs (AMD EPYC), summing to 50 s.", "r²SCAN relaxation, 2 runs (8 atoms): 14 s (150 k-points, spin-polarised, 4 steps) and 14 s (400 k-points, 5 steps) on 4 vCPUs (AMD EPYC).", "r²SCAN single point with band energies (8 atoms, 486 k-points, bands at 233 k-points): 18 s on 4 vCPUs (AMD EPYC).", "Together these used 40 vCPU-minutes."]}}